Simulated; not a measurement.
{"series": "On the fivefold site of the (01-12) face of a trifluoride of corner-sharing octahedra, In(CH₃)₃ hands one CH₃ to a metal atom, and leaves with one of the surface's halogen atoms", "what_changes": "the compound", "about": "These values are gathered from the members' own records, and the series may have further members that aren't given here. A pair of members is compared in the methods that have both. The methods disagree on it if two put it in opposite orders, each by more than any stated margin, and it's otherwise too close to tell if one is within that margin. Signs are counted likewise. A percentage is null where the mean size is within the margin. Agreement between methods doesn't show that they're right.", "quantities": [{"quantity": "the largest rise on the whole way from the reactants to the products, any desorption included, in eV", "methods_and_checks": ["A model of a step in thermal atomic layer etching. Materials and reagents are varied systematically, so this pair needn't be a known or workable etch. A star marks what is bound to the surface. Each gas is the one written molecule, though some would condense or form dimers, as those of Al and Ga do strongly. Plane-wave PAW DFT on slabs in the DFT code, with no zero-point terms. A learned potential proposed the structures, r²SCAN+rVV10 converged them, and any other method is a single point on those. This sort missed our check against the temperatures at which chlorosilanes begin to exchange Cl for F on fluoride powders, which tests only an order. Over 14 cases, the path's highest point over the free reagent in r²SCAN+rVV10 put 16 of 22 like pairs (73%) in the measured order, where the mark was 75% and chance gives 50%. No other reagent or sort of surface was tested. Si(CH₃)₄, which doesn't react, lay above SiCl₄ on 5 of the 5 fluorides that have both values, where the mark was 5 of 6. No single step's measured barrier was found. RPBE has no dispersion term, so can put a state that dispersion binds, as it does a large adsorbed molecule, far too high. The methods' agreement is therefore also counted without it. A search with twice the effort and another seed led DFT to a highest saddle or a product over 0.1 eV lower in 8 of 28 repeated cases (by up to 1.19 eV), and to another sort of outcome in 3. On bare oxides alone, it found a lower one in 4 of 7. "], "members": [{"member": "AlF₃", "note": "F* + In(CH₃)₃ → CH₃* + InF(CH₃)₂. In goes to a terminal F that isn't bonded to that Al atom. In r²SCAN+rVV10 this path's own products lie 2.9 eV above the saddle.", "r²SCAN+rVV10": 3.41, "HSE06-D3(BJ)": 3.27, "rev-vdW-DF2": 2.98, "RPBE": 2.06, "ωB97M-V": 3.3}, {"member": "GaF₃", "note": "F* + In(CH₃)₃ → CH₃* + InF(CH₃)₂. In goes to a terminal F that isn't bonded to that Ga atom. In r²SCAN+rVV10 it is the leaving molecule's desorption (with any later settling of the surface), after the exchange, from the most strongly bound state that a separate search found, into which no path was calculated. Along the path alone it's 2.83 eV. No saddle was found on its path.", "r²SCAN+rVV10": 3.06, "HSE06-D3(BJ)": 2.79, "rev-vdW-DF2": 2.57, "RPBE": 1.42, "ωB97M-V": 2.97}], "agreement": {"margin": 0.03, "all methods but RPBE": {"on_each_member's_sign": {"agree": 2, "disagree": 0}, "on_each_pair's_order": {"agree": 1, "disagree": 0}}, "all methods": {"on_each_member's_sign": {"agree": 2, "disagree": 0}, "on_each_pair's_order": {"agree": 1, "disagree": 0}}, "HSE06-D3(BJ) against r²SCAN+rVV10": {"on_each_member's_sign": {"agree": 2, "disagree": 0}, "on_each_pair's_order": {"agree": 1, "disagree": 0}, "mean_difference": -0.205, "mean_absolute_difference_as_percent_of_the_mean_size": 6.3, "mean_absolute_difference_in_changes_between_members_as_percent_of_their_mean_size": 37.1}, "rev-vdW-DF2 against r²SCAN+rVV10": {"on_each_member's_sign": {"agree": 2, "disagree": 0}, "on_each_pair's_order": {"agree": 1, "disagree": 0}, "mean_difference": -0.46, "mean_absolute_difference_as_percent_of_the_mean_size": 14.2, "mean_absolute_difference_in_changes_between_members_as_percent_of_their_mean_size": 17.1}, "ωB97M-V against r²SCAN+rVV10": {"on_each_member's_sign": {"agree": 2, "disagree": 0}, "on_each_pair's_order": {"agree": 1, "disagree": 0}, "mean_difference": -0.1, "mean_absolute_difference_as_percent_of_the_mean_size": 3.1, "mean_absolute_difference_in_changes_between_members_as_percent_of_their_mean_size": 5.7}, "RPBE against r²SCAN+rVV10": {"on_each_member's_sign": {"agree": 2, "disagree": 0}, "on_each_pair's_order": {"agree": 1, "disagree": 0}, "mean_difference": -1.5, "mean_absolute_difference_as_percent_of_the_mean_size": 46.2, "mean_absolute_difference_in_changes_between_members_as_percent_of_their_mean_size": 82.9}}}, {"quantity": "the reaction energy, in eV", "methods_and_checks": ["A model of a step in thermal atomic layer etching. Materials and reagents are varied systematically, so this pair needn't be a known or workable etch. A star marks what is bound to the surface. Each gas is the one written molecule, though some would condense or form dimers, as those of Al and Ga do strongly. Plane-wave PAW DFT on slabs in the DFT code, with no zero-point terms. A learned potential proposed the structures, r²SCAN+rVV10 converged them, and any other method is a single point on those. This sort missed our check against the temperatures at which chlorosilanes begin to exchange Cl for F on fluoride powders, which tests only an order. Over 14 cases, the path's highest point over the free reagent in r²SCAN+rVV10 put 16 of 22 like pairs (73%) in the measured order, where the mark was 75% and chance gives 50%. No other reagent or sort of surface was tested. Si(CH₃)₄, which doesn't react, lay above SiCl₄ on 5 of the 5 fluorides that have both values, where the mark was 5 of 6. No single step's measured barrier was found. RPBE has no dispersion term, so can put a state that dispersion binds, as it does a large adsorbed molecule, far too high. The methods' agreement is therefore also counted without it. A search with twice the effort and another seed led DFT to a highest saddle or a product over 0.1 eV lower in 8 of 28 repeated cases (by up to 1.19 eV), and to another sort of outcome in 3. On bare oxides alone, it found a lower one in 4 of 7. "], "members": [{"member": "AlF₃", "note": "F* + In(CH₃)₃ → CH₃* + InF(CH₃)₂.", "r²SCAN+rVV10": 1.51, "HSE06-D3(BJ)": 1.54, "rev-vdW-DF2": 1.39, "RPBE": 1.5, "ωB97M-V": 1.53}, {"member": "GaF₃", "note": "F* + In(CH₃)₃ → CH₃* + InF(CH₃)₂.", "r²SCAN+rVV10": 0.24, "HSE06-D3(BJ)": 0.3, "rev-vdW-DF2": 0.05, "RPBE": 0.24, "ωB97M-V": 0.27}], "agreement": {"margin": 0.03, "all methods but RPBE": {"on_each_member's_sign": {"agree": 2, "disagree": 0}, "on_each_pair's_order": {"agree": 1, "disagree": 0}}, "all methods": {"on_each_member's_sign": {"agree": 2, "disagree": 0}, "on_each_pair's_order": {"agree": 1, "disagree": 0}}, "HSE06-D3(BJ) against r²SCAN+rVV10": {"on_each_member's_sign": {"agree": 2, "disagree": 0}, "on_each_pair's_order": {"agree": 1, "disagree": 0}, "mean_difference": 0.045, "mean_absolute_difference_as_percent_of_the_mean_size": 5.1, "mean_absolute_difference_in_changes_between_members_as_percent_of_their_mean_size": 2.4}, "rev-vdW-DF2 against r²SCAN+rVV10": {"on_each_member's_sign": {"agree": 2, "disagree": 0}, "on_each_pair's_order": {"agree": 1, "disagree": 0}, "mean_difference": -0.155, "mean_absolute_difference_as_percent_of_the_mean_size": 17.7, "mean_absolute_difference_in_changes_between_members_as_percent_of_their_mean_size": 5.5}, "ωB97M-V against r²SCAN+rVV10": {"on_each_member's_sign": {"agree": 2, "disagree": 0}, "on_each_pair's_order": {"agree": 1, "disagree": 0}, "mean_difference": 0.025, "mean_absolute_difference_as_percent_of_the_mean_size": 2.9, "mean_absolute_difference_in_changes_between_members_as_percent_of_their_mean_size": 0.8}, "RPBE against r²SCAN+rVV10": {"on_each_member's_sign": {"agree": 2, "disagree": 0}, "on_each_pair's_order": {"agree": 1, "disagree": 0}, "mean_difference": -0.005, "mean_absolute_difference_as_percent_of_the_mean_size": 0.6, "mean_absolute_difference_in_changes_between_members_as_percent_of_their_mean_size": 0.8}}}]}